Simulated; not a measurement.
{"formula": "Ca9CdO10", "space_group": "C2/m", "property": "point defect", "of": {"defect": "Cd vacancy"}, "method": {"name": "HSE06 supercell at one k-point, with the atoms held where r²SCAN left them after a search in PBEsol, and corrected for its size", "program": "VASP 6.6.1, with our DFT code for the band gap and the permittivities, and pydefect 0.10.1 for the correction", "known_error": "This sort of defect wasn't checked systematically, but donors' levels deeper than 0.1 eV were 0.3 eV from measured ones on average, and anion vacancies' 0.5 eV; it binds localised holes less deeply than our study in r²SCAN, by up to 2 eV in the widest gaps."}, "notes": ["At a charge of 0 or above, the vacancy's holes can bond the anions around it in many ways. So further starting structures brought those anions together, or moved one towards the empty site. The most promising new structures, if any, were also relaxed in r²SCAN, and count where it finds them clearly lower. A still lower one isn't ruled out.", "Only the nearest neighbours are listed, so longer bonds may be left out.", "The remaining notes are on the crystal's structure and ground state.", "The gap in r²SCAN is typically 20 to 30% too narrow, by our tests."], "caution": "Some of these results are doubtful; see the notes after them.", "values": {"host_band_gap_eV": 5.09, "stable_charges": null, "transition_levels": [{"charges": "+1/-1", "above_valence_band_eV": null, "below_conduction_band_eV": null}, {"charges": "-1/-2", "above_valence_band_eV": 0.93, "below_conduction_band_eV": 4.16}]}, "structure": {"cell": {"a": 5.859, "b": 16.909, "c": 5.859, "beta": 109.48}, "sites": [["Ca", "2a", 0, 0, 0], ["Ca", "4g", 0, 0.2006, 0], ["Ca", "4g", 0, 0.4008, 0], ["Ca", "4h", 0, 0.0994, 0.5], ["Ca", "4h", 0, 0.301, 0.5], ["Cd", "2d", 0, 0.5, 0.5], ["O", "4i", 0.2477, 0, 0.7522], ["O", "8j", 0.2481, 0.1006, 0.248], ["O", "8j", 0.2501, 0.1998, 0.75]], "relaxed_in": "r²SCAN", "starting_structure": "a guess, made by putting other elements into another crystal's structure, and relaxing or resizing it with learned potentials"}, "ground_state": {"method": "r²SCAN", "program": "our DFT code", "energy_above_hull_meV_per_atom": 0, "magnetic_order": "none"}, "notes_on_the_results": {"notes": ["Charges from +2 to −2 were calculated, in a supercell of 60 atoms whose images lie 9.6 Å apart. There, at one mean-value k-point, away from Γ, VASP relaxed 31 defect structures with PBEsol, and then, with r²SCAN, the best at each charge that the defect held. A relaxation stops, often at its first step in the second functional, once it is predicted to gain under 4 meV more in the first or 8 meV in the second, and that gain is counted. One that runs out of steps may have up to 50 meV left. The size correction (after Kumagai and Oba) uses a static permittivity of 14.3.", "VASP then ran HSE06 on four of the defect's structures and on the perfect cell, with the atoms held. Those are the states that were stable in r²SCAN or might become so, and the hybrid hasn't tested any other charge. The valence-band top is the perfect cell's highest level, moved by r²SCAN's step from its k-point to the true top, and the gap of 5.1 eV is HSE06's by our DFT code.", "As the Fermi level rises through the gap, the defect's charge seems to go from +1 to −1, then −2. (+1/−1) isn't settled: at a charge of 0, a further hole may well be held like the one before it, but this method can't show by how much. Whatever that state's energy, the charges +1 and −1 cross 0.48 eV above the valence-band top and 4.61 eV below the conduction-band bottom, so the acceptor level is at least that deep. The charge of +1 may not be stable at all, since the state at a charge of 0 may lie lower. (−1/−2) lies 0.93 eV above the valence-band top and 4.16 eV below the conduction-band bottom.", "Counting from the valence-band top, the study from r²SCAN's energies, in the same gap, has (+1/0) not settled; (0/−1) not settled; (−1/−2) at 1.47 eV. That study's energy at a charge of −1 isn't plain r²SCAN's, whose self-interaction tends to spread a carrier. The trapped hole's energy is taken from its orbital, as calculated in the same structure without that carrier. Not all of that study's levels are settled.", "At a charge of −2, its 6 nearest O (at first 2.41 Å away) move about 0.15 Å outwards. At a charge of −1, with one unpaired electron and 66% of the atoms' spin on one O, its 6 nearest O (at first 2.41 Å away) move about 0.15 Å outwards. At a charge of +1, with one unpaired electron and 66% of the atoms' spin on two O, one O atom nearby moves 2.2 Å, into the empty site, and then has 1 O at 1.44 Å.", "At a charge of +1, HSE06 leaves a force of 1.4 eV/Å, net of any in the perfect cell, on an atom, so that state might gain up to some tenths of an eV by relaxing. With self-interaction taken out, the study in r²SCAN traps a hole 1.47 eV from the valence-band top, at a charge of −1. Methods can differ by half an eV or more on such a carrier, even on one structure.", "The study in r²SCAN has these doubts, which the hybrid hasn't tested. With the Fermi level at the valence-band top, Ca on Cd's site and a distant vacancy of Ca together cost 1.0 eV less, so there this vacancy may turn into such a pair.", "HSE06 often makes so wide a gap too narrow, by a few tenths of an eV or, in the widest, by over 2 eV, so levels may lie further from one edge or both than is given, and one just inside the true gap may be missed."]}, "run_times": {"this_property": ["Our DFT code, r²SCAN single point (20 atoms, 40 k-points): 22 s on 4 vCPUs (Intel Xeon).", "Our DFT code, HSE06 single point with band energies (20 atoms, 24 k-points, bands at 4 k-points): 3.2 min on 16 vCPUs (Intel Xeon).", "Our DFT code, r²SCAN single point with band energies (20 atoms, 75 k-points, bands at 4 k-points): 43 s on 4 vCPUs (Intel Xeon).", "Our DFT code, r²SCAN DFPT Γ-point phonons, permittivity and Born charges with their ground state (20 atoms, 40 k-points, further k-points of its own for the field's response): 29 s on 16 vCPUs (AMD EPYC).", "pydefect, finite-size charge corrections, 38 runs: 1 to 4 s each on 4 vCPUs (AMD EPYC), summing to 87 s.", "Its runs, timed or not, include those on the perfect crystal, and the semilocal search for the defect's structures."]}}